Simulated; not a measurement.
{"formula": "C10H8ClNO", "space_group": "P-1", "property": "orbital make-up of the electronic states", "method": {"name": "r²SCAN+rVV10, with Löwdin's projections of the states", "program": "our DFT code", "known_error": "In our tests on 61 crystals, our DFT code and VASP agreed within 0.05 eV on a centre and 1 point on a share nine times in ten, but another choice of orbitals often changes a share by 10 to 60% of itself, and typically moves a centre by 0.1 eV, or by 0.3 for an early metal's d and 0.7 for a metal's p."}, "notes": ["Our DFT code projects the states on free atoms' orbitals, made orthogonal by Löwdin's method, and our own script averages over energy, so counts and shares are approximate.", "A shell's centre is the mean energy of the middle 80% of its filled states, over all its element's atoms, and its marks are the means around their 10% and 90% points. Its count includes its share of the bonds, so a formally empty shell has one too.", "What a shell has below the lowest energy that is counted, as in the 2s bands of N, O and F, is left out, so its count can be short.", "Energies are from the valence-band top, and states are counted down to −12 eV. A shell may have gaps between its marks, so its centre is a mean and needn't be a level. Weight in a distant band can pull a mark far out, and the centre too.", "The shares of the highest filled and the lowest empty state are means over any states that are degenerate with them. Those within 0.3 eV can differ, since a flatter band nearby can outweigh that state.", "The rest of the states lies in shells that aren't named, such as most elements' outer s, or in no orbital, as between the atoms.", "The remaining notes are on the crystal's structure and ground state.", "In a crystal of molecules, the gap in r²SCAN+rVV10 was typically 35 to 45% narrower than by G₀W₀ in our tests."], "structure": {"cell": {"a": 6.99, "b": 7.09, "c": 9.05, "alpha": 93.13, "beta": 106.74, "gamma": 109.88}, "sites": [["C", "2i", 0.0232, 0.2955, 0.3319], ["C", "2i", 0.0398, 0.2233, 0.6253], ["C", "2i", 0.0624, 0.1892, 0.7806], ["C", "2i", 0.1597, 0.8012, 0.4856], ["C", "2i", 0.1723, 0.7624, 0.6343], ["C", "2i", 0.2251, 0.284, 0.5768], ["C", "2i", 0.2617, 0.218, 0.8838], ["C", "2i", 0.3806, 0.7854, 0.7569], ["C", "2i", 0.4274, 0.3111, 0.6842], ["C", "2i", 0.445, 0.2804, 0.8354], ["H", "2i", 0.0807, 0.8622, 0.1847], ["H", "2i", 0.2772, 0.1916, 1.0028], ["H", "2i", 0.305, 0.8543, 0.4536], ["H", "2i", 0.3686, 0.6383, 0.7943], ["H", "2i", 0.4026, 0.889, 0.8601], ["H", "2i", 0.3983, 0.6958, 0.082], ["H", "2i", 0.4022, 0.2372, 0.3375], ["H", "2i", 0.4332, 0.6389, 0.3544], ["O", "2i", 0.4386, 0.1315, 0.2916], ["N", "2i", 0.211, 0.3166, 0.4275], ["Cl", "2i", 0.0154, 0.3416, 0.1427]], "relaxed_in": "r²SCAN+rVV10", "starting_structure": "a measured one from the Crystallography Open Database"}, "values": {"filled_shells": {"C 2p": {"electrons_per_atom": 2.7, "centre_eV": -4.7, "lower_mark_eV": -9.1, "upper_mark_eV": -0.8}, "H 1s": {"electrons_per_atom": 0.6, "centre_eV": -5.4, "lower_mark_eV": -9.3, "upper_mark_eV": -2.3}, "O 2p": {"electrons_per_atom": 4.7, "centre_eV": -3.44, "lower_mark_eV": -7.8, "upper_mark_eV": -0.9}, "N 2p": {"electrons_per_atom": 3.5, "centre_eV": -3.75, "lower_mark_eV": -9.2, "upper_mark_eV": -0.8}, "Cl 3p": {"electrons_per_atom": 5.1, "centre_eV": -3.16, "lower_mark_eV": -6.5, "upper_mark_eV": -1.7}}, "shares_within_0.3_eV_of_the_valence_band_top_percent": {"C 2p": 84, "N 2p": 11, "H 1s": 2, "Cl 3p": 2, "O 2p": 1, "the rest": 1}, "shares_within_0.3_eV_of_the_conduction_band_bottom_percent": {"C 2p": 76, "N 2p": 17, "Cl 3p": 2, "H 1s": 1, "the rest": 4}, "shares_of_the_highest_filled_state_percent": {"C 2p": 81, "N 2p": 14, "Cl 3p": 2, "H 1s": 1, "the rest": 1}, "shares_of_the_lowest_empty_state_percent": {"C 2p": 78, "N 2p": 16, "Cl 3p": 1, "H 1s": 1, "the rest": 4}}, "ground_state": {"method": "r²SCAN+rVV10", "program": "our DFT code", "energy_above_hull_meV_per_atom": 257, "magnetic_order": "none"}, "run_times": {"this_property": ["Our DFT code, r²SCAN+rVV10 single point with density of states (42 atoms, 48 k-points, 567-point k-mesh for the density of states): 96 s on 16 vCPUs (AMD EPYC)."]}}